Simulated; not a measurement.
{"step": "SiH3Cl* → SiH3* + Cl*", "covered_by": "Br*, 12 in the cell, or 8.8 a nm²", "face": "C54-TiSi₂(111)", "about": "Part of a network of reactions for the thermal atomic layer deposition of TiSi2 on itself. The slab was cut from the crystal at rev-vdW-DF2's lattice (a = 4.805, b = 8.267, c = 8.541 Å), and is 6.9 Å thick, with its lowest 42% of atoms held and Si outermost. In rev-vdW-DF2 it had the lowest surface energy of 26 endings of 9 low-index faces that aren't polar, each in its smallest cell, at chemical potentials midway between those of the film's equilibria with its two neighbouring solids. In rev-vdW-DF2's tests of this slab with Cl, CO and an adatom, a finer k-mesh than the energies' moved an energy of adsorption by up to 0.01 eV (1.1%), a wider cell (where the site was the same) by 0.006 eV (0.5%), and more held layers by 0.04 eV (3.5%), where the percentages are of those energies' mean size. The film is taken to be this form of the crystal, though it may grow in another, or be amorphous.", "method": "Plane-wave PAW DFT in our DFT code. rev-vdW-DF2 made the structures and vibrations, from starts that learned potentials proposed, and r²SCAN+rVV10, optB88-vdW and RPBE are single points on those structures. optB88-vdW is close kin to rev-vdW-DF2, so their agreement shows little. RPBE has no dispersion, so it binds large fragments too weakly, to the slab and to each other. A star marks what is adsorbed. Energies are electronic, with no zero-point energy unless they say so. PET-MAD ran with D3 dispersion. The slab is Ti24Si48, with its lowest 30 atoms held, in a cell of 1.36 nm² by 27.5 Å, with a dipole correction. Its k-mesh is 2×2 shifted for structures and 3×3 for energies, which are extrapolated from a Gaussian smearing of 0.2 eV. Each energy had a search for lower electronic states. rev-vdW-DF2's also tested for a magnet, and the other methods have spin only where it found one. In a bond or a structure the slab's atoms are marked (s) and the layer's (l), and z is from the slab's highest atom under the layer alone. Atoms count as bonded within 1.22 times the sum of their covalent radii plus 0.1 Å, and hollows of different stacking aren't told apart. Wavenumbers are with the slab held still, so by the reduced mass the stretch of a bond to one of its atoms is too low, by up to about half where that atom is much the lighter. The layer is held still too, so the stretch of a heavy atom's bond to one of its light atoms can be several times too low. The layer's copies are spectators, and whatever the equation names is added to them. Every structure has that same count, which stay whole on the slab but are arranged anew, and its energy is taken against the layer alone, as its own search arranged it, which needn't be the lowest way. What is added can squeeze the spectators into the rest of a small cell, which can cost more than on a wide face at this coverage. Only a metal atom that is added, bare or in a complex, may bond to spectators, and not if one of its ligands is their like. Any other bond to one counts as another species, and so as another step. Whether such a layer would form, or last at a process's temperature, isn't tested here. Each reactant and product is at its lowest found, in a cell of its own with the whole layer. But SiH3Cl* was sought by landing the free molecule, so a lower form may lie behind a barrier. A path may pass through such a form, and the values still count from the given one.", "the_layer_alone_in_rev-vdW-DF2": {"copies_by_their_bonds": {"Br to 1 Si and 1 Ti": 5, "Br to 1 Si": 4, "Br to 1 Si and 2 Ti": 2, "Br to 2 Si and 1 Ti": 1}, "it_rebuilds_the_face": "It moves atoms of the slab by up to about 1.8 Å."}, "search": "The learned potential PET-MAD began 36 scans and 80 guesses with the bonds half made, tried tops in 64 further arrangements of the spectators, and refined the lowest.", "known_errors": ["Against 15 barriers of small molecules on Ru, Rh, Ir and NiAl, derived from measurements (three are those of functionals that match molecular beams, one of them RPBE), the mean absolute error was 0.41 eV (46% of the mean size) in rev-vdW-DF2, 0.50 (55%) in r²SCAN+rVV10, 0.35 (39%) in optB88-vdW and 0.16 (18%) in RPBE. On average rev-vdW-DF2 put the 7 from the gas 0.56 eV (77%) too low, the 5 splittings on the surface 0.29 eV (31%) too low and the 3 recombinations 0.28 eV (22%) too high. In rev-vdW-DF2, 29 differences between them of over 0.2 eV (0.87 on average) were 58% off, and 86% had the right sign. So rev-vdW-DF2 missed our pass mark (0.2 eV and 25%, with differences under 50% off and 85% right in sign). RPBE met it. Trends between faces are barely tested. No measured case had a halogen, a precursor or a large ligand, or was on Mo or a silicide.", "That check is of clean faces. Among spectators only two values were checked, water's binding among O on Ru and CO's barrier to burning among O on Rh (with 0.44 of a layer, against the measured 0.5), and the mean absolute error was 0.18 eV (20% of the mean size) in rev-vdW-DF2, 0.33 (37%) in r²SCAN+rVV10, 0.18 (21%) in optB88-vdW and 0.27 (30%) in RPBE. These are too few for a pass.", "A lower arrangement may exist. A fragment that is no step's reactant has seldom had such a start.", "Of 161 random states and tops on covered faces, a search twice as long from another seed found one lower by over 0.1 eV for 29 (18%), by 1.12 eV at most, and only a higher one for 25. It found one for 1 of the 2 that had none.", "In 14 random cases with no spin in the narrower cells, VASP's r²SCAN+rVV10 gave the saddles' heights over their two ends within 0.008 eV of this program's on average (1.0% of their mean size), and 0.04 eV at worst."], "outcome": "Its barrier is unknown, which doesn't show that the step is slow. At the top that was found, a spectator had reacted or been pushed off, or an atom of the slab had left its site. That may mean that the layer leaves it no room or reacts with it, or only that the search failed.", "reaction_energy_eV": {"covered": {"r²SCAN+rVV10": 1.04, "optB88-vdW": 0.85, "RPBE": 1.72, "signs": "agree"}, "clean": {"rev-vdW-DF2": -0.38, "r²SCAN+rVV10": -0.4, "optB88-vdW": -0.26, "RPBE": -0.11}}, "doubts": ["Some of these results are doubtful; see the notes after them."], "notes_on_the_results": {"doubts": ["SiH3Cl*, with the layer, moves an atom of the slab by about 2.15 Å, so it doesn't simply lie on the face as that was cut.", "SiH3Cl* on the clean face has a pose 0.24 eV lower in rev-vdW-DF2 that counts as broken, though its Si–H distance is only 1.93 Å, so its energy depends on where a bond is taken to end.", "In rev-vdW-DF2 3 of 5 starts of SiH3Cl* on the clean face didn't stay as they were. The lowest of those became SiH2Cl* + H*, 0.24 eV below the given state, which may be short-lived.", "Cl*, with the layer, moves an atom of the slab by about 2.21 Å, so it doesn't simply lie on the face as that was cut.", "In rev-vdW-DF2 1 of 5 starts of Cl* didn't stay as they were. The lowest of those moved an atom of the surface by 2.5 Å, 0.12 eV below the given state, which may be short-lived.", "SiH3*, with the layer, moves an atom of the slab by about 2.11 Å, so it doesn't simply lie on the face as that was cut.", "In rev-vdW-DF2 2 of 4 starts of SiH3* didn't stay as they were. The lowest of those moved an atom of the surface by 2.7 Å, 0.30 eV below the given state, which may be short-lived.", "The layer itself may not last. In rev-vdW-DF2 a structure of it in which one of the slab's atoms left its site lay 0.65 eV lower, and was set aside."]}, "run_times": ["a search for a fragment's layers with the learned potential PET-MAD (96 atoms): 2,700 s on 16 vCPUs (AMD EPYC).", "anneals by molecular dynamics, and relaxations with a learned potential, and not DFT (84 atoms): 110 s on one shared H100.", "relaxations with a learned potential, and not DFT (84 atoms): 3 s on one shared H100.", "rev-vdW-DF2 relaxation of a slab in our DFT code, 4 runs (84 atoms): 79 to 117 s each on 16 vCPUs (AMD EPYC).", "rev-vdW-DF2 single point on a slab in our DFT code, with a search for lower electronic states, 4 runs (84 to 89 atoms): 20 to 773 s each on 16 vCPUs (AMD EPYC, Intel Xeon).", "a search for a fragment's poses with the learned potential PET-MAD (77 atoms): 206 s on 16 vCPUs (AMD EPYC).", "a search for a step's saddles with the learned potential PET-MAD, 2 runs (77 to 89 atoms): 1,537 to 4,239 s each on 16 vCPUs (AMD EPYC).", "a search for a fragment's poses among spectators with the learned potential PET-MAD (89 atoms): 835 s on 16 vCPUs (Intel Xeon).", "rev-vdW-DF2 search for a saddle and its ends in our DFT code, with the learned potential PET-MAD choosing the steps (89 atoms): 3,826 s on 16 vCPUs (AMD EPYC).", "r²SCAN+rVV10 single point on a slab in our DFT code, with a search for lower electronic states, 2 runs (84 to 89 atoms): 117 to 221 s each on 16 vCPUs (AMD EPYC, Intel Xeon).", "optB88-vdW single point on a slab in our DFT code, with a search for lower electronic states, 2 runs (84 to 89 atoms): 61 to 135 s each on 16 vCPUs (Intel Xeon).", "RPBE single point on a slab in our DFT code, with a search for lower electronic states, 2 runs (84 to 89 atoms): 41 to 59 s each on 16 vCPUs (AMD EPYC, Intel Xeon).", "rev-vdW-DF2 relaxation of a held top in our DFT code, with the learned potential PET-MAD choosing the steps (89 atoms): 149 s on 16 vCPUs (AMD EPYC).", "rev-vdW-DF2 force constants of an adsorbate by finite differences in our DFT code (89 atoms): 483 s on 16 vCPUs (Intel Xeon)."]}